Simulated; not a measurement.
{"formula": "Sc4Ni3Ga16", "space_group": "P4/mmm", "property": "relaxed structure and formation energy", "method": {"name": "r²SCAN", "program": "dft", "known_error": "On alloys and other crystals with few anions or none in our tests, it missed measured formation enthalpies by 0.05 eV per atom and volumes by 1.5% on average. Its competing phases and elements may have used any of our builds. Put on one zero, their energies agreed within 0.13 meV per atom in nine of ten, but about one magnetic run in fifty ended in another state."}, "notes": ["A learned potential took the relaxation's first steps, and DFT finished it. No distortion of lower symmetry was looked for, except any that an order of spins or orbitals brings, so the crystal may be unstable against one.", "The hull is built from a list of measured and predicted phases of these elements, in the same method. Most of those were relaxed by a learned potential and then loosely by DFT, which in a few left the potential's cell as it was.", "In our tests the cohesive energies of 22 transition metals missed by 0.4 eV per atom on average, and a compound carries its elements' errors in proportion.", "The states at the Fermi level are averaged over about 0.1 eV.", "A label such as Ni1 counts that element's sites, in the structure's order.", "The formation energy is relative to hcp Sc (ferromagnetic in r²SCAN, unlike the real metal; the moments lower that metal by about 40 meV per Sc atom), ferromagnetic fcc Ni and α-Ga.", "Our list of phases has no other structure of this formula, so none was compared."], "values": {"formation_energy_eV_per_atom": -0.495, "energy_above_hull_meV_per_atom": 8, "cohesive_energy_eV_per_atom": 3.78, "band_gap_eV": 0.0, "states_at_fermi_level_per_eV_per_atom": 0.26, "unenhanced_sommerfeld_coefficient_mJ_per_K2_per_mol_of_atoms": 0.62, "density_g_per_cm3": 6.63, "volume_Å3_per_atom": 16.03, "magnetic_order": "none", "dimensions_of_bonding": 3, "is_polar": false, "nearest_neighbours_Å": {"Ni–Ga": 2.34, "Ga–Ga": 2.58, "Sc–Ga": 2.87}, "neighbours": {"Sc": "12 Ga at 2.87 to 2.96 Å", "Ni1": "6 Ga (4 at 2.34 and 2 at 2.37 Å) [octahedron]", "Ni2": "8 Ga at 2.46 Å [cube]", "Ga1 and Ga3": "1 Ni at 2.34 to 2.37 Å, 4 Ga at 2.58 to 2.78 Å and 4 Sc at 2.92 to 2.96 Å", "Ga2": "8 Ga (4 at 2.78 and 4 at 2.80 Å) and 4 Sc at 2.95 Å [cuboctahedron]", "Ga4": "2 Ni at 2.46 Å, 7 Ga at 2.60 to 2.99 Å and 2 Sc at 2.87 Å"}, "shortest_distances_of_other_pairs_Å": {"Sc–Ni": 3.28}, "lowest_mixture_of_other_formulas": [{"formula": "ScNiGa5", "space_group": "P4/mmm", "share_of_atoms": 0.71, "formation_energy_eV_per_atom": -0.466, "structure_is_from": "the Materials Project"}, {"formula": "Sc2NiGa8", "space_group": "P4/mmm", "share_of_atoms": 0.159, "formation_energy_eV_per_atom": -0.487, "structure_is_from": "the Materials Project"}, {"formula": "Sc3NiGa5", "space_group": "P-62m", "share_of_atoms": 0.13, "formation_energy_eV_per_atom": -0.721, "structure_is_by_analogy": true}], "energy_above_that_mixture_meV_per_atom": 8}, "structure": {"cell": {"a": 5.89, "c": 10.624}, "sites": [["Sc", "4i", 0, 0.5, 0.1917], ["Ni", "1a", 0, 0, 0], ["Ni", "2e", 0, 0.5, 0.5], ["Ga", "2g", 0, 0, 0.2229], ["Ga", "2h", 0.5, 0.5, 0.198], ["Ga", "4j", 0.2811, 0.2811, 0], ["Ga", "8r", 0.2541, 0.2541, 0.3776]], "relaxed_in": "r²SCAN", "before_relaxation": {"source": "a calculated one from the Alexandria database", "space_group": "P4/mmm", "cell": {"a": 5.983, "c": 10.683}, "sites": [["Sc", "4i", 0, 0.5, 0.1913], ["Ni", "1a", 0, 0, 0], ["Ni", "2e", 0, 0.5, 0.5], ["Ga", "2g", 0, 0, 0.2229], ["Ga", "2h", 0.5, 0.5, 0.198], ["Ga", "4j", 0.2804, 0.2804, 0], ["Ga", "8r", 0.255, 0.255, 0.3766]]}}, "notes_on_the_results": {"notes": ["The relaxed crystal is itself among the listed phases, one from Alexandria.", "No lower state came from starting with parallel or opposed spins."]}, "run_times": {"relaxation_and_ground_state": ["The learned potential PET-OMat, first guess at the structure, which DFT may not use (23 atoms): 10 s on 4 vCPUs (AMD EPYC).", "r²SCAN single point, 3 runs (23 atoms): from 22 s (100 k-points, light settings) to 41 s (36 k-points, spin-polarised) on 4 vCPUs (Intel Xeon), summing to 89 s.", "r²SCAN single point, 9 runs: from 10 s (23 atoms, 100 k-points, spin-polarised, light settings) to 78 s (46 atoms, 50 k-points, spin-polarised, light settings) on 16 vCPUs, summing to 4.7 min.", "r²SCAN relaxation (23 atoms, 100 k-points, 5 steps): 43 s on 16 vCPUs (Intel Xeon).", "r²SCAN single point with band energies (23 atoms, 128 k-points, bands at 72 k-points): 12 s on 16 vCPUs (AMD EPYC).", "Together these used 96 vCPU-minutes."]}}